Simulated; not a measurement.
{"layers_of": "ScCp", "formula": "ScC5H5", "series": "Only the coverage changes.", "abbreviations": {"Cp": "cyclopentadienyl, C5H5"}, "face": "Al₃Sc(111)", "about": "Part of a network of reactions for the thermal atomic layer deposition of Al3Sc on itself. The slab was cut from the crystal at rev-vdW-DF2's lattice (a = 4.094 Å), and is 7.3 Å thick, with its lowest 50% of atoms held and Al and Sc outermost. In rev-vdW-DF2 it had the lowest surface energy of 9 endings of 5 low-index faces that aren't polar, each in its smallest cell, at chemical potentials midway between those of the film's equilibria with its two neighbouring solids. In rev-vdW-DF2's tests of this slab with Cl, CO and an adatom, a finer k-mesh than the energies' moved an energy of adsorption by up to 0.03 eV (2.3%), a wider cell (where the site was the same) by 0.04 eV (2.8%), and more held layers by 0.11 eV (7.6%), where the percentages are of those energies' mean size.", "method": "Plane-wave PAW DFT in our DFT code. rev-vdW-DF2 made the structures and vibrations, from starts that learned potentials proposed, and r²SCAN+rVV10, optB88-vdW and RPBE are single points on those structures. optB88-vdW is close kin to rev-vdW-DF2, so their agreement shows little. RPBE has no dispersion, so it binds large fragments too weakly, to the slab and to each other. A star marks what is adsorbed. Energies are electronic, with no zero-point energy unless they say so. PET-MAD ran with D3 dispersion. The slab is Al48Sc16, with its lowest 32 atoms held, in a cell of 1.16 nm² by 27.5 Å, with a dipole correction. Its k-mesh is 2×2 shifted for structures and 3×3 shifted for energies, which are extrapolated from a Gaussian smearing of 0.2 eV. Each energy had a search for lower electronic states. rev-vdW-DF2's also tested for a magnet, and the other methods have spin only where it found one. Each layer is the lowest that was found with every copy whole and touching the slab, and with no atom of the slab over about 1.8 Å from its site. It has to repeat with the cell, so an order that doesn't fit is missed. Copies may not come within bonding distance, of about 1.25 single bonds, except by metal, Si or B atoms, or as bare P. Nothing here tests a layer against breaking up, or against a compound of the film. The cell holds only a few copies, and some counts can't pack evenly in it. So where the binding jumps, and by how much, depends on the cell as well as on the ligand. ", "known_errors": ["Against 9 binding energies of H, O and small molecules on Ru, Rh and Ir, derived from measurements, the mean absolute error was 0.33 eV (29% of the mean size) in rev-vdW-DF2, 0.49 (43%) in r²SCAN+rVV10, 0.33 (29%) in optB88-vdW and 0.29 (25%) in RPBE. In rev-vdW-DF2, all of them were too strong. RPBE's error is mostly that of NH₃ and two alkanes, which it binds too weakly or not at all. In rev-vdW-DF2, 7 differences between them of over 0.2 eV (0.61 on average) were 25% off, and 100% had the right sign. So rev-vdW-DF2 missed our pass mark (0.2 eV and 25%, with differences under 50% off and 85% right in sign). Trends between faces are barely tested. No measured case had a halogen, a precursor or a large ligand, or was on Mo or a compound.", "Against the 7 densest layers seen in vacuum on Ru and Rh, the mean absolute error was 0.10 of a layer (17% of the mean size) in rev-vdW-DF2, 0.14 (23%) in r²SCAN+rVV10, 0.10 (17%) in optB88-vdW and 0.08 (14%) in RPBE. Ours end where one more molecule binds by under 30 kT, partly at assumed temperatures, and Cl's and Br's were 56% and 31% too dense in rev-vdW-DF2, though slow sticking may limit the measured ones. Against 2 measured falls of binding with coverage on Ru, the mean absolute error was 0.18 eV (41% of the mean size) in rev-vdW-DF2, 0.15 (34%) in r²SCAN+rVV10, 0.18 (40%) in optB88-vdW and 0.07 (16%) in RPBE. So rev-vdW-DF2 met our pass mark (20% in the layers, and 0.2 eV and 50% in the falls). No measured case was of a large ligand, or on Mo or a compound.", "For 42 random fragments and faces, a search twice as long from another seed differed by 0.010 eV a copy on average over 216 counts (4% of their mean change with coverage), and 0.24 at worst, where no atom of the slab had moved by over 0.8 Å. Where one had, it was 0.037 eV a copy on average over 69 counts (11% of their mean change with coverage), and 0.23 at worst.", "In 54 random cases with no spin in the narrower cells, VASP's r²SCAN+rVV10 gave the changes in a copy's mean energy with coverage within 0.011 eV of this program's on average (2.4% of their mean size), and 0.05 eV at worst."], "search": "At each count the learned potential PET-MAD began 64 to 96 relaxations, of ordered and random arrangements and of changes to the lowest. Another learned potential also ranked the lowest, with short anneals. DFT relaxed up to 5 of each count, and a lower one may exist.", "reaction": "Sc(solid) + 5 CH4(g) → Sc(Cp)* + 7.5 H2(g)", "how_to_read": "A further copy's energy is the mean for those added since the row before. Structures have z from the clean slab's highest atom, and leave out H. Distances between copies leave out H.", "clean_face_in_rev-vdW-DF2": {"sides_Å": [[11.58, 0.0], [-5.79, 10.03]], "repeats_of_its_smallest_cell": 4, "work_function_eV": 4.43, "highest_atoms_Å": "Sc 0.00 0.00 -0.20; Sc -2.90 5.02 -0.20; Sc 5.79 0.00 -0.20; Sc 2.89 5.02 -0.20; Al -2.90 10.00 -0.02; Al -0.01 4.99 -0.02; Al 2.89 10.00 -0.02; Al 5.78 4.99 -0.02; Al 1.43 2.52 0.00; Al -1.46 7.53 0.00; Al 7.22 2.52 0.00; Al 4.33 7.53 0.00; Al -1.43 2.53 -0.02; Al -4.32 7.54 -0.02; Al 4.36 2.53 -0.02; Al 1.47 7.54 -0.02"}, "layers": [{"copies": 1, "per_nm²": 0.9, "each_further_copy_eV": {"rev-vdW-DF2": 3.57, "r²SCAN+rVV10": 4.06, "optB88-vdW": 3.52, "RPBE": 4.69, "range": "1.17 eV, 30% of their mean size (0.54 eV without RPBE)", "signs": "agree"}, "in_rev-vdW-DF2": {"copies_by_their_bonds": {"Sc to 3 Al and 1 Sc": 1}, "bonds_to_the_slab_Å": {"Sc–Al": "2.77 to 2.94", "Sc–Sc": "3.69"}, "mean_bader_charge_e": 0.76, "work_function_eV": 3.83, "largest_move_of_a_slab_atom_Å": 0.2, "structure_Å": "Sc 2.88 8.04 2.08; C 1.74 6.38 3.52; C 2.18 7.46 4.33; C 3.61 7.46 4.33; C 4.05 6.39 3.52; C 2.90 5.73 3.01"}}, {"copies": 2, "per_nm²": 1.7, "each_further_copy_eV": {"rev-vdW-DF2": 3.53, "r²SCAN+rVV10": 4.03, "optB88-vdW": 3.46, "RPBE": 4.95, "range": "1.49 eV, 37% of their mean size (0.57 eV without RPBE)", "signs": "agree"}, "mean_of_all_copies_eV": {"rev-vdW-DF2": 3.55, "r²SCAN+rVV10": 4.05, "optB88-vdW": 3.49, "RPBE": 4.82}, "in_rev-vdW-DF2": {"copies_by_their_bonds": {"Sc to 3 Al": 1, "Sc to 3 Al and 1 Sc": 1}, "bonds_to_the_slab_Å": {"Sc–Al": "2.75 to 2.97", "Sc–Sc": "3.68"}, "to_the_nearest_other_copy_Å": "2.85", "contacts_of_bonding_length_between_copies": {"Sc–Sc": 1}, "mean_bader_charge_e": 0.65, "work_function_eV": 3.54, "largest_move_of_a_slab_atom_Å": 0.22, "structure_Å": "Sc 2.88 8.05 2.16; C 1.33 6.40 3.20; C 1.67 7.35 4.19; C 3.06 7.21 4.47; C 3.57 6.17 3.65; C 2.51 5.68 2.86; Sc 8.88 1.52 1.98; C 9.16 0.60 4.27; C 9.39 2.00 4.31; C 10.58 2.28 3.59; C 11.09 1.05 3.09; C 10.21 0.02 3.50"}}, {"copies": 3, "per_nm²": 2.6, "each_further_copy_eV": {"rev-vdW-DF2": 3.61, "r²SCAN+rVV10": 4.11, "optB88-vdW": 3.46, "RPBE": 4.54, "range": "1.08 eV, 27% of their mean size (0.65 eV without RPBE)", "signs": "agree"}, "mean_of_all_copies_eV": {"rev-vdW-DF2": 3.57, "r²SCAN+rVV10": 4.07, "optB88-vdW": 3.48, "RPBE": 4.72}, "in_rev-vdW-DF2": {"copies_by_their_bonds": {"Sc to 3 Al": 3}, "bonds_to_the_slab_Å": {"Sc–Al": "2.79 to 2.88"}, "to_the_nearest_other_copy_Å": "3.72 to 4.05", "mean_bader_charge_e": 0.72, "work_function_eV": 3.83, "largest_move_of_a_slab_atom_Å": 0.21, "structure_Å": "Sc 2.90 8.20 2.12; C 1.65 6.79 3.72; C 1.95 8.02 4.37; C 3.37 8.10 4.52; C 3.94 6.93 3.96; C 2.88 6.12 3.46; Sc 8.69 1.89 2.03; C 8.02 2.23 4.37; C 7.55 3.36 3.65; C 8.68 4.08 3.18; C 9.85 3.40 3.61; C 9.45 2.25 4.34; Sc -2.91 8.41 2.12; C -3.23 10.24 3.75; C -1.93 9.70 3.97; C -2.08 8.36 4.42; C -3.47 8.07 4.47; C -4.18 9.23 4.05"}}, {"copies": 4, "per_nm²": 3.4, "each_further_copy_eV": {"rev-vdW-DF2": 3.59, "r²SCAN+rVV10": 4.14, "optB88-vdW": 3.49, "RPBE": 5.69, "range": "2.20 eV, 52% of their mean size (0.65 eV without RPBE)", "signs": "agree"}, "mean_of_all_copies_eV": {"rev-vdW-DF2": 3.58, "r²SCAN+rVV10": 4.09, "optB88-vdW": 3.48, "RPBE": 4.97}, "in_rev-vdW-DF2": {"copies_by_their_bonds": {"Sc to 3 Al": 4}, "bonds_to_the_slab_Å": {"Sc–Al": "2.76 to 2.94"}, "to_the_nearest_other_copy_Å": "2.98 to 3.00", "contacts_of_bonding_length_between_copies": {"Sc–Sc": 2}, "mean_bader_charge_e": 0.61, "work_function_eV": 3.42, "largest_move_of_a_slab_atom_Å": 0.2, "structure_Å": "Sc 2.96 8.13 2.19; C 2.40 6.38 3.91; C 3.06 7.44 4.59; C 4.40 7.52 4.11; C 4.57 6.49 3.14; C 3.34 5.80 3.01; Sc -2.82 8.13 2.19; C -1.38 7.52 4.10; C -1.21 6.49 3.14; C -2.45 5.80 3.02; C -3.38 6.40 3.92; C -2.71 7.45 4.59; Sc 2.78 1.60 2.02; C 2.73 0.89 4.39; C 1.62 0.25 3.76; C 0.71 1.26 3.36; C 1.25 2.52 3.72; C 2.50 2.29 4.36; Sc 8.57 1.61 2.02; C 7.11 2.55 3.76; C 8.37 2.28 4.37; C 8.56 0.87 4.39; C 7.42 0.27 3.78; C 6.52 1.31 3.40"}}, {"copies": 5, "per_nm²": 4.3, "each_further_copy_eV": {"rev-vdW-DF2": 5.0, "r²SCAN+rVV10": 5.69, "optB88-vdW": 4.99, "RPBE": 7.79, "range": "2.80 eV, 48% of their mean size (0.70 eV without RPBE)", "signs": "agree"}, "mean_of_all_copies_eV": {"rev-vdW-DF2": 3.86, "r²SCAN+rVV10": 4.41, "optB88-vdW": 3.79, "RPBE": 5.53}, "in_rev-vdW-DF2": {"copies_by_their_bonds": {"Sc to 3 Al": 3, "C to 1 Sc; H to 1 Sc; Sc to 3 Al and 1 Sc": 1, "Sc to 3 Al and 1 Sc": 1}, "bonds_to_the_slab_Å": {"C–Sc": "2.45", "H–Sc": "2.14", "Sc–Al": "2.83 to 3.42", "Sc–Sc": "3.43 to 3.47"}, "to_the_nearest_other_copy_Å": "2.30 to 2.69", "contacts_of_bonding_length_between_copies": {"H–Sc": 4, "C–Sc": 8, "Sc–Sc": 3}, "mean_bader_charge_e": 0.42, "work_function_eV": 3.1, "largest_move_of_a_slab_atom_Å": 0.25, "structure_Å": "Sc 3.00 8.34 2.19; C 4.95 8.82 3.72; C 3.81 8.74 4.56; C 2.92 9.79 4.20; C 3.52 10.53 3.14; C 4.76 9.90 2.83; Sc 0.54 3.26 2.69; C 1.51 1.48 4.07; C 0.30 1.80 4.73; C 0.41 3.11 5.24; C 1.69 3.61 4.92; C 2.38 2.61 4.18; Sc -2.28 11.29 2.31; C -0.46 9.98 2.38; C -1.52 9.16 3.04; C -1.72 9.69 4.36; C -0.90 10.78 4.55; C -0.18 11.09 3.33; Sc 6.03 3.36 2.24; C 7.58 5.10 3.10; C 7.68 4.02 4.02; C 6.43 3.88 4.67; C 5.55 4.87 4.15; C 6.26 5.63 3.19; Sc -0.12 7.46 2.21; C -0.46 5.44 3.36; C -0.60 6.37 4.44; C 0.61 7.05 4.62; C 1.57 6.60 3.64; C 0.93 5.51 2.95"}}, {"copies": 6, "per_nm²": 5.2, "each_further_copy_eV": {"rev-vdW-DF2": 5.27, "r²SCAN+rVV10": 5.7, "optB88-vdW": 5.15, "RPBE": 7.5, "range": "2.35 eV, 40% of their mean size (0.55 eV without RPBE)", "signs": "agree"}, "mean_of_all_copies_eV": {"rev-vdW-DF2": 4.09, "r²SCAN+rVV10": 4.62, "optB88-vdW": 4.01, "RPBE": 5.86}, "in_rev-vdW-DF2": {"copies_by_their_bonds": {"Sc to 3 Al": 4, "C to 1 Sc; H to 1 Sc; Sc to 3 Al and 1 Sc": 2}, "bonds_to_the_slab_Å": {"C–Sc": "2.67", "H–Sc": "2.13 to 2.14", "Sc–Al": "2.80 to 3.15", "Sc–Sc": "3.57"}, "to_the_nearest_other_copy_Å": "2.50 to 2.66", "contacts_of_bonding_length_between_copies": {"C–Sc": 10, "H–Sc": 4, "Sc–Sc": 4}, "mean_bader_charge_e": 0.52, "work_function_eV": 3.31, "largest_move_of_a_slab_atom_Å": 0.28, "structure_Å": "Sc -3.07 8.61 2.23; C -4.28 7.67 4.12; C -3.32 6.70 3.72; C -2.03 7.23 3.99; C -2.20 8.48 4.64; C -3.58 8.76 4.70; Sc 5.72 6.69 2.12; C 4.03 4.17 5.01; C 4.51 4.20 3.69; C 5.85 4.75 3.76; C 6.17 4.94 5.13; C 5.04 4.62 5.88; Sc 0.17 2.77 2.22; C 1.86 1.04 2.75; C 0.57 0.43 2.53; C -0.26 0.84 3.61; C 0.47 1.71 4.45; C 1.77 1.84 3.91; Sc 2.72 8.61 2.23; C 3.58 8.48 4.65; C 3.76 7.23 4.00; C 2.47 6.70 3.72; C 1.50 7.66 4.12; C 2.20 8.76 4.70; Sc -0.07 6.69 2.12; C -1.28 4.20 3.69; C -1.76 4.17 5.01; C -0.75 4.61 5.88; C 0.38 4.93 5.13; C 0.06 4.74 3.76; Sc 5.96 2.77 2.22; C 6.36 0.43 2.53; C 5.53 0.85 3.62; C 6.27 1.71 4.46; C 7.56 1.84 3.91; C 7.65 1.04 2.75"}}], "denser_layers": "With 7 copies PET-MAD's relaxations left no such layer: a copy rose out of contact with the slab (16 starts); two copies came within bonding distance (12 starts); a copy broke up (4 starts). DFT didn't try that count. So the last row is where the search ended, and a real layer may saturate before or after it.", "whether_the_methods_agree_on_further_copies": {"margin_eV": 0.05, "on_each_member's_sign": {"agree": 6, "disagree": 0}, "on_each_pair's_order": {"agree": 8, "disagree": 3, "too_close_to_tell": 4}}, "run_times": ["a search for a fragment's layers with the learned potential PET-MAD (152 atoms): 3,594 s on 16 vCPUs (AMD EPYC).", "anneals by molecular dynamics, and relaxations with a learned potential, and not DFT, 6 runs (75 to 130 atoms): 56 to 112 s each on one shared H100.", "relaxations with a learned potential, and not DFT, 6 runs (75 to 130 atoms): 2 to 3 s each on one shared H100.", "rev-vdW-DF2 relaxation of a slab in our DFT code, 27 runs (64 to 130 atoms): 17 to 926 s each on 16 vCPUs (AMD EPYC, Intel Xeon).", "rev-vdW-DF2 single point on a slab in our DFT code, with a search for lower electronic states, 8 runs (64 to 130 atoms): 16 to 261 s each on 16 vCPUs (AMD EPYC).", "r²SCAN+rVV10 single point on a slab in our DFT code, with a search for lower electronic states, 7 runs (64 to 130 atoms): 83 to 114 s each on 16 vCPUs (AMD EPYC).", "optB88-vdW single point on a slab in our DFT code, with a search for lower electronic states, 7 runs (64 to 130 atoms): 22 to 57 s each on 16 vCPUs (AMD EPYC).", "RPBE single point on a slab in our DFT code, with a search for lower electronic states, 7 runs (64 to 130 atoms): 19 to 29 s each on 16 vCPUs (AMD EPYC)."]}